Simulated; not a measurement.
{"material": "amorphous Zn₀.₉Hf₀.₁O₁.₁ on Ge", "family": "amorphous insulators on silicon, germanium and other cubic channels", "design": {"channel": "Ge", "host": "Zn", "guest": "Hf", "share": 0.1, "nitrogen": 0}, "what": "one periodic stack of amorphous Zn₀.₉Hf₀.₁O₁.₁ and Ge(001), with two interfaces", "formula": "Hf8Zn70Ge88O102", "method": "A stack is periodic, with two abrupt interfaces on Ge(001), and has no native oxide, interlayer, hydrogen or fixed charge. The insulator has just enough extra anions to take the electrons of the faces' cut bonds. The insulator was melted and quenched between the faces by the learned potential PET-MAD, with every mass set to 25 u, under restraints that keep the channel whole, its back bonds free of anions, the anions apart and the film unpolarised. Then r²SCAN relaxed it for up to about eight steps at one k-point, with the channel's inner planes held, and lined up the two sides by the potentials at their atoms. The insulator's edges are medians over 6 cells of the glass alone, which PET-MAD quenched and r²SCAN relaxed. They are from PBE0 with 1/ε∞ of exact exchange, in one snapshot of PET-MAD's zero-point and 300 K vibrations. The channel's edges are HSE06's at r²SCAN's lattice, with the valence edge raised as spin–orbit coupling raises r²SCAN's. The code is our DFT code, but for the channel's lattice and spin–orbit shift and the glass's ε∞, which are VASP's.", "check_against_measurements": {"summary": "This method failed its check, against internal photoemission from one group on 12 channels and photoemission from seven groups on silicon. Between channels, a change in the insulator's conduction edge over the channel's valence edge was 0.68 eV off (root mean square), where 0.5 was allowed and predicting no change gives 0.70. A change of insulator was 0.69 eV off for electrons, against 0.64, and 0.87 for holes, against 0.92. Without silica, both were about twice as far off as predicting no change. Against internal photoemission, the conduction edges of insulators other than silica lay 0.5 eV too low on silicon, on average, and 0.5 eV too high on germanium. Barriers for holes were 0.7 eV too high on average, and Al₂O₃'s and HfO₂'s on silicon 0.9 to 2.3 eV too high. Nine of the alloy channels weren't compared, SiGe among them. The channel's gap, which the barrier for electrons subtracts, is unchecked, as are the density, the permittivity and the bonds.", "properties": {}}, "caveats": ["The potential feels no long-range field, and it sets where the ions near the interface end up, and so the interface's dipole. Melting eight pairs again in r²SCAN moved their mean barriers by up to 0.7 eV, and the standard errors leave that out.", "A stack has a gap if r²SCAN gives it over 0.3 eV at its one k-point. The others are averaged in, and the mean is unsound if they are the majority.", "By our own rule, a cell is partly crystallised if its cations' strongest Bragg peak is over half a perfect crystal's. Glassy ones have 0.15 to 0.4 of it, and some lie between.", "The hybrid's gaps of these glasses can miss those of real films by about 2 eV either way. Silica's is 9.9 eV against a measured 8.9 (Afanas'ev and Stesmans, 2000)."], "this_stack": {"electron_barrier_ev": 0.547, "hole_barrier_ev": 2.214, "r2scan_gap_at_one_k_point_ev": 0.019}, "mean_of_all_stacks": {"electron_barrier_ev": 0.421, "hole_barrier_ev": 2.34, "percent_with_a_gap": 80.0}, "partly_crystallised": false, "strongest_bragg_peak_of_the_cations": 0.165, "mean_atom_of_the_channel_faces": {"bonds_to_insulator_anions": 2.0, "bonds_to_insulator_cations": 0.062, "bonds_along_the_face": 0.0, "share_with_under_four_bonds": 0.0}, "largest_force_left_ev_angstrom": 0.359, "quench_ps": 14.7, "structure_from_learned_potential": {"lattice_angstrom": [[11.361, 0.0, 0.0], [0.0, 11.361, 0.0], [0.0, 0.0, 34.696]], "sites_fractional": [["Ge", 0.03, 0.0165, 0.4111], ["Ge", 0.2317, 0.2373, 0.4101], ["Ge", 0.029, 0.5111, 0.4097], ["Ge", 0.2303, 0.7395, 0.4163], ["Ge", 0.524, 0.0345, 0.4117], ["Ge", 0.7443, 0.2379, 0.4095], ["Ge", 0.5295, 0.5191, 0.4154], ["Ge", 0.7428, 0.7402, 0.4066], ["Ge", 0.1269, 0.3713, 0.3666], ["Ge", 0.3803, 0.1347, 0.3699], ["Ge", 0.1307, 0.8733, 0.3697], ["Ge", 0.3813, 0.6309, 0.3752], ["Ge", 0.6292, 0.3803, 0.3704], ["Ge", 0.8815, 0.1223, 0.3703], ["Ge", 0.6239, 0.8835, 0.3705], ["Ge", 0.8827, 0.6235, 0.3694], ["Ge", 0.9987, 0.2497, 0.3275], ["Ge", 0.2565, 0.0022, 0.3293], ["Ge", 0.0031, 0.7521, 0.3283], ["Ge", 0.257, 0.5041, 0.3301], ["Ge", 0.503, 0.2564, 0.3284], ["Ge", 0.7534, 0.0006, 0.3288], ["Ge", 0.4993, 0.7532, 0.3301], ["Ge", 0.7549, 0.5004, 0.3285], ["Ge", 0.125, 0.125, 0.2865], ["Ge", 0.375, 0.375, 0.2865], ["Ge", 0.125, 0.625, 0.2865], ["Ge", 0.375, 0.875, 0.2865], ["Ge", 0.625, 0.125, 0.2865], ["Ge", 0.875, 0.375, 0.2865], ["Ge", 0.625, 0.625, 0.2865], ["Ge", 0.875, 0.875, 0.2865], ["Ge", 0.0, 0.0, 0.2456], ["Ge", 0.25, 0.25, 0.2456], ["Ge", 0.0, 0.5, 0.2456], ["Ge", 0.25, 0.75, 0.2456], ["Ge", 0.5, 0.0, 0.2456], ["Ge", 0.75, 0.25, 0.2456], ["Ge", 0.5, 0.5, 0.2456], ["Ge", 0.75, 0.75, 0.2456], ["Ge", 0.125, 0.375, 0.2047], ["Ge", 0.375, 0.125, 0.2047], ["Ge", 0.125, 0.875, 0.2047], ["Ge", 0.375, 0.625, 0.2047], ["Ge", 0.625, 0.375, 0.2047], ["Ge", 0.875, 0.125, 0.2047], ["Ge", 0.625, 0.875, 0.2047], ["Ge", 0.875, 0.625, 0.2047], ["Ge", 0.0, 0.25, 0.1637], ["Ge", 0.25, 0.0, 0.1637], ["Ge", 0.0, 0.75, 0.1637], ["Ge", 0.25, 0.5, 0.1637], ["Ge", 0.5, 0.25, 0.1637], ["Ge", 0.75, 0.0, 0.1637], ["Ge", 0.5, 0.75, 0.1637], ["Ge", 0.75, 0.5, 0.1637], ["Ge", 0.125, 0.125, 0.1228], ["Ge", 0.375, 0.375, 0.1228], ["Ge", 0.125, 0.625, 0.1228], ["Ge", 0.375, 0.875, 0.1228], ["Ge", 0.625, 0.125, 0.1228], ["Ge", 0.875, 0.375, 0.1228], ["Ge", 0.625, 0.625, 0.1228], ["Ge", 0.875, 0.875, 0.1228], ["Ge", 0.9986, 0.002, 0.0802], ["Ge", 0.2488, 0.2516, 0.0808], ["Ge", 0.0005, 0.5031, 0.0809], ["Ge", 0.2484, 0.7489, 0.0801], ["Ge", 0.506, 0.9998, 0.0806], ["Ge", 0.7487, 0.2483, 0.0813], ["Ge", 0.4951, 0.5084, 0.0803], ["Ge", 0.7456, 0.7514, 0.0799], ["Ge", 0.1228, 0.3768, 0.0391], ["Ge", 0.3828, 0.13, 0.0418], ["Ge", 0.1202, 0.8735, 0.0391], ["Ge", 0.3604, 0.6193, 0.0359], ["Ge", 0.629, 0.3832, 0.0431], ["Ge", 0.8676, 0.1206, 0.0388], ["Ge", 0.6246, 0.8762, 0.0357], ["Ge", 0.8791, 0.6323, 0.0404], ["Ge", 0.9756, 0.2647, 0.9995], ["Ge", 0.267, 0.9935, 0.0035], ["Ge", 0.9841, 0.7642, 0.995], ["Ge", 0.2483, 0.4645, 0.9861], ["Ge", 0.4904, 0.2788, 0.0019], ["Ge", 0.7704, 0.9807, 0.9922], ["Ge", 0.4671, 0.776, 0.9969], ["Ge", 0.7689, 0.488, 0.0012], ["O", 0.4677, 0.5212, 0.9109], ["Zn", 0.7063, 0.1644, 0.8073], ["Zn", 0.4531, 0.359, 0.924], ["O", 0.1509, 0.3409, 0.5498], ["Zn", 0.2898, 0.706, 0.5077], ["O", 0.764, 0.9134, 0.7303], ["O", 0.3715, 0.6838, 0.8002], ["O", 0.6826, 0.067, 0.8577], ["O", 0.6107, 0.8334, 0.5863], ["Zn", 0.3971, 0.8793, 0.5551], ["Zn", 0.8987, 0.3785, 0.4872], ["O", 0.9751, 0.5044, 0.9121], ["Zn", 0.9045, 0.9614, 0.6316], ["Zn", 0.9605, 0.2153, 0.7842], ["Zn", 0.1944, 0.5167, 0.5554], ["Zn", 0.3455, 0.3606, 0.697], ["Zn", 0.7752, 0.7948, 0.7731], ["O", 0.8102, 0.7727, 0.4505], ["Zn", 0.9209, 0.3402, 0.9222], ["O", 0.8819, 0.2603, 0.6685], ["Hf", 0.1085, 0.8641, 0.6855], ["O", 0.7888, 0.3051, 0.8151], ["Zn", 0.7244, 0.6431, 0.4813], ["Zn", 0.0241, 0.6544, 0.9369], ["O", 0.7785, 0.7131, 0.8976], ["Zn", 0.3703, 0.9106, 0.709], ["Zn", 0.6624, 0.0516, 0.7353], ["Zn", 0.3506, 0.9533, 0.898], ["O", 0.4518, 0.9956, 0.4531], ["Zn", 0.024, 0.8555, 0.5649], ["Zn", 0.2368, 0.7706, 0.7749], ["Zn", 0.1524, 0.0638, 0.7513], ["O", 0.9955, 0.0201, 0.6763], ["O", 0.3607, 0.8303, 0.6098], ["O", 0.5229, 0.8937, 0.6833], ["Zn", 0.7178, 0.1569, 0.4879], ["Zn", 0.9712, 0.6465, 0.7899], ["O", 0.2497, 0.0934, 0.5081], ["Zn", 0.9117, 0.0015, 0.7272], ["Zn", 0.8863, 0.1097, 0.5515], ["Zn", 0.6509, 0.9169, 0.5377], ["O", 0.249, 0.7842, 0.7186], ["Zn", 0.8728, 0.8131, 0.8679], ["Zn", 0.7822, 0.5524, 0.7137], ["O", 0.0804, 0.6866, 0.6737], ["Zn", 0.1702, 0.6176, 0.717], ["Zn", 0.7303, 0.1735, 0.6365], ["Zn", 0.0746, 0.6, 0.6256], ["Zn", 0.2512, 0.1211, 0.6459], ["Zn", 0.3953, 0.2653, 0.8521], ["O", 0.7235, 0.0419, 0.9492], ["O", 0.3601, 0.8842, 0.9818], ["O", 0.7581, 0.6018, 0.5777], ["O", 0.576, 0.0912, 0.7811], ["O", 0.5678, 0.4908, 0.5421], ["O", 0.7034, 0.5556, 0.9623], ["Zn", 0.8636, 0.4085, 0.6425], ["Zn", 0.2072, 0.3865, 0.6286], ["O", 0.0781, 0.3361, 0.7986], ["Zn", 0.7661, 0.4665, 0.791], ["O", 0.4222, 0.9377, 0.8429], ["Zn", 0.2185, 0.9176, 0.6065], ["Zn", 0.1938, 0.4493, 0.4699], ["O", 0.8348, 0.0842, 0.6027], ["Zn", 0.3679, 0.6573, 0.6071], ["O", 0.5507, 0.273, 0.877], ["O", 0.9022, 0.5282, 0.8258], ["Zn", 0.416, 0.1475, 0.7698], ["O", 0.1736, 0.367, 0.953], ["Zn", 0.0379, 0.4374, 0.8409], ["Zn", 0.1437, 0.3571, 0.7486], ["O", 0.4175, 0.2516, 0.5251], ["Zn", 0.8102, 0.2525, 0.7183], ["O", 0.2446, 0.0808, 0.5927], ["O", 0.7675, 0.5471, 0.6604], ["O", 0.0232, 0.4415, 0.4561], ["O", 0.6601, 0.2541, 0.5293], ["Zn", 0.0834, 0.931, 0.8942], ["Zn", 0.1669, 0.725, 0.8617], ["Zn", 0.5154, 0.5056, 0.8544], ["Zn", 0.4176, 0.0986, 0.4938], ["O", 0.0323, 0.5717, 0.5682], ["Zn", 0.4818, 0.4133, 0.7791], ["O", 0.2755, 0.3173, 0.4499], ["Zn", 0.2666, 0.5468, 0.8104], ["O", 0.798, 0.24, 0.9019], ["Zn", 0.8662, 0.8882, 0.4884], ["Hf", 0.6102, 0.131, 0.9127], ["O", 0.0825, 0.2909, 0.8792], ["Hf", 0.267, 0.2146, 0.5549], ["Zn", 0.2857, 0.993, 0.816], ["O", 0.1974, 0.0464, 0.8912], ["O", 0.8354, 0.1314, 0.7578], ["Zn", 0.4062, 0.7697, 0.8488], ["O", 0.5317, 0.6196, 0.6171], ["O", 0.4446, 0.2984, 0.7419], ["O", 0.1488, 0.6047, 0.4262], ["O", 0.8085, 0.8266, 0.6497], ["O", 0.9086, 0.7989, 0.8108], ["Zn", 0.036, 0.197, 0.6791], ["Zn", 0.8486, 0.5663, 0.877], ["O", 0.393, 0.3933, 0.9833], ["O", 0.0057, 0.9537, 0.4573], ["Zn", 0.5564, 0.6803, 0.8022], ["O", 0.5104, 0.7251, 0.9508], ["O", 0.6561, 0.7529, 0.5156], ["Zn", 0.4442, 0.4199, 0.5089], ["O", 0.6262, 0.8262, 0.7948], ["O", 0.9384, 0.9723, 0.8677], ["O", 0.4972, 0.3847, 0.668], ["Zn", 0.5813, 0.9604, 0.8249], ["O", 0.501, 0.4609, 0.4593], ["Zn", 0.1567, 0.4656, 0.9066], ["O", 0.0562, 0.914, 0.7395], ["O", 0.5987, 0.515, 0.7987], ["Zn", 0.7111, 0.3346, 0.8645], ["O", 0.0046, 0.2109, 0.9526], ["O", 0.2406, 0.5501, 0.6097], ["O", 0.2815, 0.5311, 0.5081], ["O", 0.1771, 0.8546, 0.8207], ["O", 0.2357, 0.4627, 0.7209], ["Zn", 0.1503, 0.2082, 0.834], ["O", 0.036, 0.7696, 0.895], ["Zn", 0.5532, 0.1581, 0.5591], ["O", 0.7179, 0.3699, 0.6088], ["O", 0.0742, 0.2078, 0.7332], ["O", 0.6408, 0.132, 0.4313], ["O", 0.3109, 0.1678, 0.8163], ["O", 0.8885, 0.3103, 0.5411], ["O", 0.1332, 0.621, 0.7744], ["O", 0.0265, 0.0177, 0.5364], ["Zn", 0.7796, 0.6866, 0.6245], ["O", 0.0595, 0.8671, 0.6181], ["O", 0.8215, 0.6306, 0.758], ["O", 0.4164, 0.7065, 0.5454], ["O", 0.1406, 0.1174, 0.4276], ["Zn", 0.5168, 0.8704, 0.6295], ["O", 0.3012, 0.7807, 0.8942], ["O", 0.6903, 0.4927, 0.8812], ["O", 0.7284, 0.3975, 0.7338], ["O", 0.2454, 0.9681, 0.6695], ["O", 0.2145, 0.2638, 0.6692], ["O", 0.2168, 0.0916, 0.9689], ["Zn", 0.6872, 0.8633, 0.6842], ["O", 0.3358, 0.3047, 0.6003], ["O", 0.6673, 0.166, 0.6934], ["Zn", 0.8943, 0.6316, 0.5419], ["Hf", 0.1771, 0.1998, 0.9244], ["O", 0.8045, 0.5132, 0.5074], ["O", 0.4783, 0.0355, 0.9171], ["O", 0.0301, 0.4231, 0.6279], ["O", 0.7738, 0.0168, 0.5132], ["O", 0.8815, 0.8779, 0.9792], ["O", 0.496, 0.0069, 0.5369], ["Hf", 0.5862, 0.6669, 0.5607], ["O", 0.5448, 0.6818, 0.8632], ["O", 0.2392, 0.8023, 0.4631], ["Hf", 0.7213, 0.4042, 0.5517], ["O", 0.2133, 0.8507, 0.5385], ["Hf", 0.6293, 0.6296, 0.9146], ["O", 0.8703, 0.3768, 0.9823], ["Zn", 0.3623, 0.6536, 0.9252], ["Zn", 0.5912, 0.3121, 0.71], ["Zn", 0.0009, 0.3909, 0.5729], ["O", 0.3212, 0.2718, 0.9027], ["Zn", 0.0173, 0.9276, 0.8109], ["O", 0.0697, 0.0849, 0.803], ["Hf", 0.1442, 0.9622, 0.4994], ["O", 0.6469, 0.6261, 0.4279], ["O", 0.2251, 0.5833, 0.9515], ["Zn", 0.4766, 0.2736, 0.627], ["O", 0.1687, 0.5509, 0.8577], ["O", 0.5551, 0.2496, 0.9568], ["Zn", 0.8476, 0.0976, 0.8809], ["O", 0.807, 0.2695, 0.4551], ["O", 0.9366, 0.7854, 0.5261], ["O", 0.5713, 0.1493, 0.6132], ["O", 0.3178, 0.015, 0.7527], ["Zn", 0.6111, 0.4868, 0.6382], ["O", 0.3852, 0.4246, 0.8251]]}, "structure_after_r2scan": {"lattice_angstrom": [[11.361, 0.0, 0.0], [0.0, 11.361, 0.0], [0.0, 0.0, 34.696]], "sites_fractional": [["Ge", 0.0263, 0.0174, 0.4106], ["Ge", 0.2293, 0.2388, 0.411], ["Ge", 0.0277, 0.5107, 0.4116], ["Ge", 0.2231, 0.7415, 0.4169], ["Ge", 0.5203, 0.0268, 0.4097], ["Ge", 0.7366, 0.2314, 0.4099], ["Ge", 0.5158, 0.5153, 0.4138], ["Ge", 0.7379, 0.7374, 0.4052], ["Ge", 0.1259, 0.3735, 0.3673], ["Ge", 0.3767, 0.1337, 0.3699], ["Ge", 0.1287, 0.8759, 0.3695], ["Ge", 0.3715, 0.6308, 0.3751], ["Ge", 0.6236, 0.3762, 0.3709], ["Ge", 0.8769, 0.1219, 0.3702], ["Ge", 0.6234, 0.8811, 0.3685], ["Ge", 0.8808, 0.6199, 0.3697], ["Ge", 0.9982, 0.2497, 0.328], ["Ge", 0.2549, 0.002, 0.3289], ["Ge", 0.0018, 0.7502, 0.3287], ["Ge", 0.2538, 0.5037, 0.3295], ["Ge", 0.5005, 0.2535, 0.3281], ["Ge", 0.7523, 0.0, 0.3279], ["Ge", 0.4964, 0.7498, 0.3298], ["Ge", 0.7519, 0.4978, 0.3289], ["Ge", 0.125, 0.125, 0.2865], ["Ge", 0.375, 0.375, 0.2865], ["Ge", 0.125, 0.625, 0.2865], ["Ge", 0.375, 0.875, 0.2865], ["Ge", 0.625, 0.125, 0.2865], ["Ge", 0.875, 0.375, 0.2865], ["Ge", 0.625, 0.625, 0.2865], ["Ge", 0.875, 0.875, 0.2865], ["Ge", 0.0, 0.0, 0.2456], ["Ge", 0.25, 0.25, 0.2456], ["Ge", 0.0, 0.5, 0.2456], ["Ge", 0.25, 0.75, 0.2456], ["Ge", 0.5, 0.0, 0.2456], ["Ge", 0.75, 0.25, 0.2456], ["Ge", 0.5, 0.5, 0.2456], ["Ge", 0.75, 0.75, 0.2456], ["Ge", 0.125, 0.375, 0.2047], ["Ge", 0.375, 0.125, 0.2047], ["Ge", 0.125, 0.875, 0.2047], ["Ge", 0.375, 0.625, 0.2047], ["Ge", 0.625, 0.375, 0.2047], ["Ge", 0.875, 0.125, 0.2047], ["Ge", 0.625, 0.875, 0.2047], ["Ge", 0.875, 0.625, 0.2047], ["Ge", 0.0, 0.25, 0.1637], ["Ge", 0.25, 0.0, 0.1637], ["Ge", 0.0, 0.75, 0.1637], ["Ge", 0.25, 0.5, 0.1637], ["Ge", 0.5, 0.25, 0.1637], ["Ge", 0.75, 0.0, 0.1637], ["Ge", 0.5, 0.75, 0.1637], ["Ge", 0.75, 0.5, 0.1637], ["Ge", 0.125, 0.125, 0.1228], ["Ge", 0.375, 0.375, 0.1228], ["Ge", 0.125, 0.625, 0.1228], ["Ge", 0.375, 0.875, 0.1228], ["Ge", 0.625, 0.125, 0.1228], ["Ge", 0.875, 0.375, 0.1228], ["Ge", 0.625, 0.625, 0.1228], ["Ge", 0.875, 0.875, 0.1228], ["Ge", 0.9994, 0.9991, 0.0801], ["Ge", 0.2497, 0.2499, 0.0813], ["Ge", 0.0009, 0.5024, 0.0815], ["Ge", 0.247, 0.7489, 0.0798], ["Ge", 0.5034, 0.9995, 0.0813], ["Ge", 0.7482, 0.2487, 0.0819], ["Ge", 0.4962, 0.5058, 0.081], ["Ge", 0.7458, 0.7498, 0.0807], ["Ge", 0.1222, 0.3738, 0.0398], ["Ge", 0.3788, 0.1252, 0.0414], ["Ge", 0.1164, 0.8683, 0.0373], ["Ge", 0.3633, 0.6182, 0.0371], ["Ge", 0.6264, 0.3796, 0.0426], ["Ge", 0.8663, 0.1199, 0.0397], ["Ge", 0.6219, 0.8742, 0.0373], ["Ge", 0.8798, 0.6312, 0.0411], ["Ge", 0.973, 0.2636, 0.0005], ["Ge", 0.264, 0.9888, 0.0025], ["Ge", 0.9758, 0.7607, 0.9925], ["Ge", 0.2481, 0.4535, 0.9866], ["Ge", 0.4902, 0.2701, 0.002], ["Ge", 0.7634, 0.9817, 0.9948], ["Ge", 0.4679, 0.7725, 0.9972], ["Ge", 0.769, 0.4864, 0.0026], ["O", 0.4692, 0.5157, 0.9116], ["Zn", 0.7071, 0.1472, 0.7977], ["Zn", 0.45, 0.3513, 0.9237], ["O", 0.1388, 0.3362, 0.5367], ["Zn", 0.2842, 0.6961, 0.5081], ["O", 0.7534, 0.893, 0.7252], ["O", 0.3714, 0.6665, 0.8022], ["O", 0.6709, 0.0569, 0.8563], ["O", 0.5874, 0.8293, 0.5856], ["Zn", 0.4177, 0.8618, 0.5597], ["Zn", 0.8784, 0.3849, 0.4848], ["O", 0.96, 0.4951, 0.9116], ["Zn", 0.903, 0.934, 0.6298], ["Zn", 0.9767, 0.1898, 0.779], ["Zn", 0.2197, 0.5247, 0.5612], ["Zn", 0.3396, 0.3402, 0.6968], ["Zn", 0.77, 0.7757, 0.7687], ["O", 0.7854, 0.7646, 0.4514], ["Zn", 0.9096, 0.3289, 0.9221], ["O", 0.8865, 0.2407, 0.6675], ["Hf", 0.1053, 0.8485, 0.6846], ["O", 0.7674, 0.291, 0.8136], ["Zn", 0.6609, 0.6158, 0.4772], ["Zn", 0.9493, 0.667, 0.929], ["O", 0.7925, 0.6954, 0.898], ["Zn", 0.3678, 0.8968, 0.7081], ["Zn", 0.6241, 0.0139, 0.7248], ["Zn", 0.3422, 0.9485, 0.8956], ["O", 0.4461, 0.9781, 0.4495], ["Zn", 0.0371, 0.7628, 0.5664], ["Zn", 0.2408, 0.7493, 0.7747], ["Zn", 0.1587, 0.0433, 0.7476], ["O", 0.9885, 0.9977, 0.6744], ["O", 0.3557, 0.841, 0.6126], ["O", 0.5278, 0.9075, 0.6835], ["Zn", 0.7142, 0.1431, 0.4883], ["Zn", 0.9695, 0.6236, 0.7878], ["O", 0.2393, 0.0713, 0.5062], ["Zn", 0.8998, 0.9804, 0.7252], ["Zn", 0.8665, 0.0446, 0.5547], ["Zn", 0.642, 0.8939, 0.5343], ["O", 0.2495, 0.7675, 0.718], ["Zn", 0.8677, 0.8015, 0.8615], ["Zn", 0.778, 0.5246, 0.7123], ["O", 0.0722, 0.6717, 0.6759], ["Zn", 0.1686, 0.6026, 0.7175], ["Zn", 0.7099, 0.1558, 0.6339], ["Zn", 0.0752, 0.5907, 0.6281], ["Zn", 0.2441, 0.0972, 0.6436], ["Zn", 0.3882, 0.2521, 0.8529], ["O", 0.7119, 0.0349, 0.9515], ["O", 0.3591, 0.8773, 0.9828], ["O", 0.7474, 0.5758, 0.5771], ["O", 0.5744, 0.0717, 0.7747], ["O", 0.5511, 0.475, 0.5449], ["O", 0.7075, 0.5529, 0.9625], ["Zn", 0.8629, 0.3813, 0.6396], ["Zn", 0.1998, 0.376, 0.6293], ["O", 0.08, 0.315, 0.7983], ["Zn", 0.7615, 0.4471, 0.7888], ["O", 0.4201, 0.9254, 0.8415], ["Zn", 0.2043, 0.9078, 0.5956], ["Zn", 0.1687, 0.4094, 0.4836], ["O", 0.8063, 0.0494, 0.604], ["Zn", 0.3675, 0.6684, 0.6177], ["O", 0.5414, 0.263, 0.8787], ["O", 0.9044, 0.503, 0.8229], ["Zn", 0.4137, 0.1353, 0.7704], ["O", 0.1661, 0.3647, 0.9529], ["Zn", 0.0389, 0.4122, 0.8426], ["Zn", 0.1454, 0.3469, 0.7498], ["O", 0.4064, 0.2343, 0.5221], ["Zn", 0.803, 0.2273, 0.7154], ["O", 0.2307, 0.0763, 0.5894], ["O", 0.7633, 0.5149, 0.6589], ["O", 0.0155, 0.4377, 0.457], ["O", 0.6552, 0.2342, 0.531], ["Zn", 0.0709, 0.9316, 0.8868], ["Zn", 0.1632, 0.7151, 0.8625], ["Zn", 0.5136, 0.4965, 0.8542], ["Zn", 0.404, 0.074, 0.4912], ["O", 0.0476, 0.5883, 0.569], ["Zn", 0.4793, 0.3996, 0.7795], ["O", 0.2733, 0.3157, 0.4516], ["Zn", 0.2633, 0.5319, 0.8139], ["O", 0.7907, 0.2272, 0.9005], ["Zn", 0.8613, 0.8729, 0.4851], ["Hf", 0.604, 0.1181, 0.912], ["O", 0.0702, 0.2697, 0.878], ["Hf", 0.2498, 0.2058, 0.5493], ["Zn", 0.2847, 0.9749, 0.813], ["O", 0.1891, 0.0437, 0.8883], ["O", 0.8421, 0.1165, 0.7564], ["Zn", 0.4087, 0.7587, 0.85], ["O", 0.5284, 0.6052, 0.6214], ["O", 0.4398, 0.2863, 0.7418], ["O", 0.1299, 0.619, 0.4264], ["O", 0.8057, 0.797, 0.6454], ["O", 0.9047, 0.7787, 0.8059], ["Zn", 0.0356, 0.1734, 0.6791], ["Zn", 0.8397, 0.5431, 0.8711], ["O", 0.3912, 0.3834, 0.9837], ["O", 0.0017, 0.9444, 0.4555], ["Zn", 0.5541, 0.6678, 0.801], ["O", 0.513, 0.719, 0.9516], ["O", 0.6444, 0.7269, 0.5183], ["Zn", 0.4319, 0.4139, 0.508], ["O", 0.6238, 0.8132, 0.7924], ["O", 0.9252, 0.9647, 0.8602], ["O", 0.4865, 0.355, 0.6647], ["Zn", 0.5788, 0.9494, 0.8224], ["O", 0.5115, 0.4889, 0.4632], ["Zn", 0.138, 0.487, 0.9129], ["O", 0.05, 0.898, 0.7384], ["O", 0.5963, 0.5035, 0.7976], ["Zn", 0.6982, 0.3186, 0.863], ["O", 0.9994, 0.2077, 0.9539], ["O", 0.2464, 0.5474, 0.6156], ["O", 0.2782, 0.5195, 0.5097], ["O", 0.1757, 0.8359, 0.8189], ["O", 0.2246, 0.4448, 0.7158], ["Zn", 0.1477, 0.1796, 0.8355], ["O", 0.0268, 0.7692, 0.891], ["Zn", 0.5354, 0.1424, 0.5562], ["O", 0.7029, 0.3361, 0.6093], ["O", 0.0884, 0.1913, 0.7309], ["O", 0.6342, 0.1239, 0.4305], ["O", 0.3116, 0.1526, 0.8164], ["O", 0.8796, 0.3434, 0.5405], ["O", 0.1345, 0.6001, 0.7746], ["O", 0.0151, 0.0182, 0.5346], ["Zn", 0.7799, 0.651, 0.625], ["O", 0.0583, 0.8438, 0.617], ["O", 0.8184, 0.6079, 0.7555], ["O", 0.402, 0.6914, 0.5493], ["O", 0.1284, 0.1259, 0.4265], ["Zn", 0.5113, 0.9327, 0.6264], ["O", 0.2994, 0.7715, 0.8939], ["O", 0.6841, 0.4792, 0.8814], ["O", 0.7198, 0.3722, 0.7314], ["O", 0.2392, 0.9596, 0.6731], ["O", 0.2213, 0.246, 0.6651], ["O", 0.2145, 0.083, 0.9668], ["Zn", 0.6834, 0.8381, 0.6777], ["O", 0.3171, 0.3062, 0.5925], ["O", 0.6604, 0.1472, 0.6891], ["Zn", 0.8468, 0.6317, 0.5326], ["Hf", 0.1692, 0.1969, 0.9237], ["O", 0.7699, 0.5074, 0.5022], ["O", 0.4706, 0.0247, 0.917], ["O", 0.0271, 0.4167, 0.6229], ["O", 0.7618, 0.995, 0.5105], ["O", 0.873, 0.8778, 0.9821], ["O", 0.4905, 0.9901, 0.5327], ["Hf", 0.5706, 0.6473, 0.565], ["O", 0.5518, 0.6745, 0.8631], ["O", 0.2364, 0.7968, 0.4646], ["Hf", 0.7105, 0.3886, 0.5529], ["O", 0.1887, 0.8261, 0.5407], ["Hf", 0.6282, 0.6188, 0.9146], ["O", 0.8675, 0.3739, 0.9837], ["Zn", 0.363, 0.6493, 0.9265], ["Zn", 0.5824, 0.2899, 0.7083], ["Zn", 0.0072, 0.412, 0.5665], ["O", 0.3145, 0.2661, 0.9035], ["Zn", 0.0189, 0.9035, 0.8031], ["O", 0.0801, 0.0612, 0.8001], ["Hf", 0.1256, 0.944, 0.5016], ["O", 0.6308, 0.627, 0.4204], ["O", 0.235, 0.5776, 0.9551], ["Zn", 0.4448, 0.2503, 0.6233], ["O", 0.1603, 0.5397, 0.8597], ["O", 0.5524, 0.2408, 0.9569], ["Zn", 0.8372, 0.0916, 0.874], ["O", 0.798, 0.2598, 0.4558], ["O", 0.924, 0.7754, 0.526], ["O", 0.5321, 0.1099, 0.6118], ["O", 0.3223, 0.9969, 0.7531], ["Zn", 0.6012, 0.4605, 0.639], ["O", 0.3848, 0.4123, 0.8259]]}, "definitions": "The barrier for holes is the channel's valence edge less the insulator's, and that for electrons is the insulator's conduction edge less the channel's. By our own rule, the glass's valence edge passes over one filled level for every 20 anions, which in oxides usually puts it 0.2 to 0.7 eV under the highest, and with nitrogen can put it further. Its conduction edge passes over up to as many empty levels that are spread over fewer than ten atoms.", "run_times": ["r²SCAN and HSE06 on the channel's crystal in our DFT code (8 atoms): 44 s on 16 vCPUs (Intel Xeon).", "melt, quench and vibrations of the glass with PET-MAD, 6 runs (134 atoms): 1,139 to 3,505 s each on 4 vCPUs (AMD EPYC, Intel Xeon).", "r²SCAN relaxation of the glass in our DFT code, 6 runs (134 atoms): 157 to 312 s each on 16 vCPUs (AMD EPYC, Intel Xeon).", "levels of the glass in our DFT code, once with HSE06 and twice with dielectric-dependent PBE0, 6 runs (134 atoms): 590 to 1,061 s each on 16 vCPUs (AMD EPYC, Intel Xeon).", "melt and quench of the insulator on the channel with PET-MAD, 10 runs (268 atoms): 628 to 1,783 s each on 16 vCPUs (AMD EPYC, Intel Xeon).", "r²SCAN relaxation of the stack in our DFT code, 10 runs (268 atoms): 298 to 1,654 s each on 16 vCPUs (AMD EPYC, Intel Xeon)."]}